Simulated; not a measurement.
{"formula": "Si2(CN2)N2", "space_group": "Aea2", "property": "lattice thermal conductivity", "of": {"temperature_K": 300}, "method": {"name": "harmonic phonons by finite displacements in r²SCAN", "program": "Our DFT code for the forces and phonopy 4.13 for the interpolation, with our own scripts for the force constants and sums", "known_error": "In our tests of r²SCAN, 11 of 136 crystals with a measured structure had an imaginary mode, and in 7 crystals whose lowest mode was at 20i to 73i cm⁻¹, VASP's lay within 9 cm⁻¹ of it."}, "notes": ["Wavevectors q are in the reciprocal axes of the conventional cell. After ≡ comes the shortest equivalent one.", "The remaining notes are on the crystal's structure and ground state.", "The gap in r²SCAN is typically 20 to 30% too narrow, by our tests."], "caution": "Some of these results are doubtful; see the notes after them.", "values": {"conductivity_W_per_m_K": null}, "structure": {"cell": {"a": 5.469, "b": 13.925, "c": 4.85}, "sites": [["Si", "8b", 0.0971, 0.2023, 0], ["C", "4a", 0, 0, 0.0489], ["N", "8b", 0.0286, 0.0856, 0.0551], ["N", "8b", 0.1257, 0.2281, 0.6543]], "relaxed_in": "r²SCAN", "starting_structure": "a calculated one from the Materials Project"}, "ground_state": {"method": "r²SCAN", "program": "our DFT code", "energy_above_hull_meV_per_atom": 85, "magnetic_order": "none"}, "notes_on_the_results": {"notes": ["No conductivity was calculated, since the Boltzmann equation needs every phonon to be real.", "There are imaginary modes at 1 of the 6 wavevectors that were calculated. The lowest calculated mode is 43i cm⁻¹ at the zone-boundary point q = (0, 0, 1) ≡ (0, 1, 0). It has 64% of its kinetic energy on N and 36% on Si, and moves the atoms mostly along a. N moves furthest. So the crystal would distort at 0 K, unless zero-point motion prevents it. Heat can make such a structure stable, which harmonic phonons can't show."]}, "run_times": {"this_property": ["Our DFT code, r²SCAN single point, 25 runs (14 atoms, 96 k-points): 8 to 19 s each on 4 vCPUs (AMD EPYC), summing to 6.2 min.", "Our DFT code, r²SCAN single point, 75 runs (28 atoms, 48 k-points): 7 to 13 s each on 16 vCPUs, summing to 12 min.", "Our DFT code, r²SCAN DFPT permittivity and Born charges with their ground state (14 atoms, 75 k-points, 75-point k-mesh for the density and further k-points of its own for the field's response): 8 s on 16 vCPUs (AMD EPYC).", "phonopy, phonon spectrum and thermal properties from given force constants (14 atoms): 4 s on 4 vCPUs (AMD EPYC).", "phonopy, phonon density of states from given force constants (14 atoms): 3 s on 4 vCPUs (AMD EPYC).", "Together these used 3.6 vCPU-hours."]}}